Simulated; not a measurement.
{"material": "amorphous Lu₂Zn₂O₅ on Si", "family": "amorphous insulators on silicon, germanium and other cubic channels", "design": {"channel": "Si", "host": "Lu", "guest": "Zn", "share": 0.5, "nitrogen": 0}, "what": "one cell of amorphous Lu₂Zn₂O₅", "formula": "Lu26Zn26O65", "method": "Quenched from the melt with the learned potential PET-MAD, which also gave the vibrations, and relaxed with its cell in r²SCAN (our DFT code). The gap with vibrations is from one snapshot, so its difference from the gap at rest is noisy. A gap is at Γ. It passes over one filled level for every 20 anions, and up to as many empty ones that are spread over fewer than ten atoms. The optical permittivity is from r²SCAN in VASP.", "check_against_measurements": {"summary": "This method failed its check, against internal photoemission from one group on 12 channels and photoemission from seven groups on silicon. Between channels, a change in the insulator's conduction edge over the channel's valence edge was 0.68 eV off (root mean square), where 0.5 was allowed and predicting no change gives 0.70. A change of insulator was 0.69 eV off for electrons, against 0.64, and 0.87 for holes, against 0.92. Without silica, both were about twice as far off as predicting no change. Against internal photoemission, the conduction edges of insulators other than silica lay 0.5 eV too low on silicon, on average, and 0.5 eV too high on germanium. Barriers for holes were 0.7 eV too high on average, and Al₂O₃'s and HfO₂'s on silicon 0.9 to 2.3 eV too high. Nine of the alloy channels weren't compared, SiGe among them. The channel's gap, which the barrier for electrons subtracts, is unchecked, as are the density, the permittivity and the bonds.", "properties": {}}, "caveats": ["By our own rule, a cell is partly crystallised if its cations' strongest Bragg peak is over half a perfect crystal's. Glassy ones have 0.15 to 0.4 of it, and some lie between.", "The hybrid's gaps of these glasses can miss those of real films by about 2 eV either way. Silica's is 9.9 eV against a measured 8.9 (Afanas'ev and Stesmans, 2000)."], "quench_ps": 15.3, "partly_crystallised": false, "density_g_cm3": 7.998, "optical_permittivity_zz": 3.921, "gap_ev": {"r2scan": 2.657, "hse06": 3.869, "dielectric_dependent_pbe0": 4.648, "dielectric_dependent_pbe0_with_vibrations": 4.515}, "cations": {"Lu": {"anions_around": 6.231, "median_bond_angstrom": 2.241}, "Zn": {"anions_around": 4.0, "median_bond_angstrom": 1.984}}, "largest_force_left_ev_angstrom": 0.022, "structure_from_learned_potential": {"lattice_angstrom": [[11.477, 0.0, 0.0], [0.0, 11.477, 0.0], [0.0, 0.0, 11.477]], "sites_fractional": [["Lu", 0.4809, 0.035, 0.3435], ["O", 0.8575, 0.8869, 0.5212], ["Lu", 0.0123, 0.8275, 0.42], ["O", 0.8341, 0.4684, 0.5705], ["O", 0.5965, 0.6086, 0.4511], ["O", 0.3395, 0.6671, 0.5302], ["O", 0.1248, 0.2506, 0.8717], ["Lu", 0.297, 0.5318, 0.0759], ["O", 0.524, 0.1893, 0.2209], ["Lu", 0.0147, 0.9912, 0.1253], ["O", 0.9191, 0.8254, 0.0562], ["Zn", 0.5014, 0.7974, 0.2295], ["O", 0.9418, 0.3252, 0.1028], ["O", 0.203, 0.4008, 0.1911], ["Zn", 0.6255, 0.1531, 0.524], ["O", 0.5705, 0.8613, 0.6162], ["O", 0.6878, 0.4807, 0.7816], ["O", 0.6829, 0.4122, 0.0559], ["O", 0.107, 0.0069, 0.4687], ["O", 0.672, 0.3107, 0.478], ["O", 0.3671, 0.1485, 0.7304], ["O", 0.6214, 0.1396, 0.6912], ["O", 0.6343, 0.9198, 0.1608], ["O", 0.7686, 0.2067, 0.2178], ["O", 0.5021, 0.3384, 0.8696], ["Lu", 0.7866, 0.8121, 0.1872], ["Zn", 0.4194, 0.2941, 0.4878], ["O", 0.9227, 0.0209, 0.7208], ["Lu", 0.1214, 0.2988, 0.0582], ["Lu", 0.5846, 0.5721, 0.0623], ["Zn", 0.9949, 0.0831, 0.5769], ["Zn", 0.5079, 0.4955, 0.8307], ["Zn", 0.7097, 0.055, 0.2276], ["O", 0.1795, 0.7004, 0.0312], ["Zn", 0.8316, 0.0234, 0.4232], ["O", 0.4444, 0.0694, 0.9681], ["Lu", 0.9319, 0.2647, 0.2952], ["Zn", 0.6955, 0.5996, 0.3064], ["O", 0.4467, 0.8455, 0.8369], ["O", 0.8976, 0.566, 0.9335], ["Zn", 0.1726, 0.4072, 0.8039], ["Lu", 0.1553, 0.6266, 0.5939], ["Lu", 0.6901, 0.7841, 0.4948], ["O", 0.7351, 0.6781, 0.6446], ["Zn", 0.7001, 0.354, 0.8867], ["O", 0.0989, 0.2114, 0.6294], ["O", 0.6528, 0.7315, 0.9517], ["O", 0.6653, 0.0432, 0.3993], ["Zn", 0.2033, 0.8607, 0.7029], ["O", 0.8018, 0.7338, 0.3521], ["Lu", 0.2544, 0.0938, 0.5879], ["O", 0.528, 0.634, 0.2258], ["O", 0.917, 0.0764, 0.9736], ["Lu", 0.2717, 0.1221, 0.8907], ["Lu", 0.1282, 0.5348, 0.3042], ["Lu", 0.4914, 0.9947, 0.7192], ["Zn", 0.3807, 0.5289, 0.6281], ["Lu", 0.6445, 0.4919, 0.5871], ["Lu", 0.5405, 0.9099, 0.9877], ["O", 0.0427, 0.5284, 0.724], ["O", 0.1031, 0.8493, 0.2391], ["Zn", 0.0001, 0.2452, 0.7635], ["Lu", 0.1492, 0.3551, 0.5213], ["Lu", 0.7651, 0.0923, 0.8101], ["O", 0.3153, 0.0809, 0.2667], ["O", 0.0642, 0.1563, 0.2184], ["Zn", 0.1649, 0.0924, 0.3384], ["O", 0.4624, 0.39, 0.3553], ["O", 0.9943, 0.5836, 0.1873], ["O", 0.2471, 0.4901, 0.4404], ["O", 0.8418, 0.2651, 0.7411], ["O", 0.3037, 0.227, 0.0557], ["O", 0.4275, 0.5947, 0.9538], ["O", 0.4508, 0.1237, 0.5015], ["O", 0.2565, 0.2343, 0.4386], ["O", 0.4915, 0.6176, 0.72], ["Zn", 0.8251, 0.7316, 0.9425], ["Zn", 0.901, 0.5215, 0.4234], ["O", 0.2832, 0.6331, 0.2414], ["Zn", 0.9304, 0.8518, 0.6751], ["Zn", 0.3601, 0.705, 0.8456], ["Zn", 0.8287, 0.2084, 0.0516], ["O", 0.4975, 0.8514, 0.3852], ["O", 0.2433, 0.4426, 0.6633], ["Zn", 0.3148, 0.0257, 0.1082], ["Zn", 0.0319, 0.0264, 0.8604], ["O", 0.1699, 0.0113, 0.7694], ["O", 0.4442, 0.412, 0.1187], ["O", 0.3348, 0.9287, 0.6152], ["O", 0.1687, 0.0182, 0.0189], ["O", 0.9244, 0.744, 0.8011], ["O", 0.2141, 0.7022, 0.7685], ["O", 0.3934, 0.8671, 0.1207], ["O", 0.1633, 0.469, 0.9572], ["O", 0.6923, 0.1961, 0.9523], ["Lu", 0.6123, 0.755, 0.768], ["Lu", 0.8573, 0.4941, 0.103], ["O", 0.7915, 0.4508, 0.2993], ["O", 0.0328, 0.6373, 0.4403], ["Zn", 0.0381, 0.7275, 0.1282], ["O", 0.7442, 0.6385, 0.1396], ["Lu", 0.077, 0.6334, 0.8866], ["O", 0.6516, 0.9464, 0.8357], ["Lu", 0.6381, 0.3313, 0.2918], ["Lu", 0.5087, 0.2474, 0.0304], ["Zn", 0.8232, 0.2963, 0.5709], ["Lu", 0.3456, 0.2859, 0.24], ["O", 0.0813, 0.802, 0.595], ["O", 0.4831, 0.3893, 0.6126], ["O", 0.8747, 0.9684, 0.2633], ["O", 0.8955, 0.1763, 0.4666], ["Lu", 0.859, 0.564, 0.7398], ["Zn", 0.496, 0.2585, 0.7239], ["O", 0.0221, 0.3947, 0.3915], ["Zn", 0.4211, 0.811, 0.5335], ["Lu", 0.4108, 0.5751, 0.3721], ["Zn", 0.2517, 0.7868, 0.1658]]}, "structure_after_r2scan": {"lattice_angstrom": [[11.456, -0.063, 0.094], [-0.063, 11.408, 0.095], [0.094, 0.095, 11.582]], "sites_fractional": [["Lu", 0.4792, 0.0361, 0.3462], ["O", 0.8551, 0.8867, 0.5199], ["Lu", 0.0113, 0.8291, 0.4196], ["O", 0.8369, 0.4703, 0.5693], ["O", 0.5955, 0.6071, 0.4525], ["O", 0.3416, 0.6659, 0.5299], ["O", 0.1283, 0.2502, 0.8723], ["Lu", 0.295, 0.5339, 0.0737], ["O", 0.5238, 0.1893, 0.2212], ["Lu", 0.0163, 0.992, 0.1251], ["O", 0.9198, 0.8254, 0.0567], ["Zn", 0.5028, 0.8011, 0.2308], ["O", 0.9435, 0.3241, 0.1022], ["O", 0.2019, 0.4004, 0.1893], ["Zn", 0.6235, 0.1523, 0.5269], ["O", 0.5706, 0.8629, 0.6174], ["O", 0.6875, 0.4811, 0.7793], ["O", 0.682, 0.4121, 0.0522], ["O", 0.1066, 0.0056, 0.4702], ["O", 0.6743, 0.3112, 0.4819], ["O", 0.365, 0.1473, 0.7291], ["O", 0.6203, 0.1415, 0.6925], ["O", 0.6367, 0.9183, 0.1602], ["O", 0.7699, 0.2069, 0.2181], ["O", 0.5032, 0.3365, 0.8693], ["Lu", 0.7887, 0.8108, 0.1897], ["Zn", 0.4188, 0.2976, 0.4882], ["O", 0.9198, 0.0196, 0.7212], ["Lu", 0.1237, 0.2965, 0.0581], ["Lu", 0.582, 0.5705, 0.065], ["Zn", 0.9941, 0.0821, 0.5766], ["Zn", 0.5087, 0.4964, 0.8333], ["Zn", 0.7113, 0.0532, 0.2279], ["O", 0.1794, 0.7017, 0.029], ["Zn", 0.8287, 0.0249, 0.4236], ["O", 0.4492, 0.0711, 0.9611], ["Lu", 0.9335, 0.2639, 0.2934], ["Zn", 0.6931, 0.5981, 0.3057], ["O", 0.4468, 0.8455, 0.8402], ["O", 0.8968, 0.5638, 0.933], ["Zn", 0.1697, 0.4107, 0.8018], ["Lu", 0.1555, 0.6264, 0.5917], ["Lu", 0.6876, 0.7824, 0.4943], ["O", 0.7339, 0.678, 0.6427], ["Zn", 0.6999, 0.3554, 0.8868], ["O", 0.1004, 0.2077, 0.63], ["O", 0.6507, 0.7303, 0.9514], ["O", 0.6631, 0.0476, 0.3989], ["Zn", 0.1979, 0.8602, 0.7023], ["O", 0.8039, 0.7281, 0.354], ["Lu", 0.2565, 0.0947, 0.5868], ["O", 0.5296, 0.6368, 0.2277], ["O", 0.9204, 0.0762, 0.9763], ["Lu", 0.271, 0.1187, 0.8909], ["Lu", 0.1282, 0.537, 0.302], ["Lu", 0.4892, 0.994, 0.7228], ["Zn", 0.3819, 0.5292, 0.6308], ["Lu", 0.6469, 0.49, 0.5862], ["Lu", 0.5412, 0.9089, 0.9879], ["O", 0.0427, 0.5291, 0.7261], ["O", 0.1014, 0.8483, 0.2386], ["Zn", 0.0044, 0.2436, 0.765], ["Lu", 0.1464, 0.3546, 0.5185], ["Lu", 0.763, 0.0945, 0.8082], ["O", 0.3148, 0.0809, 0.2707], ["O", 0.0662, 0.1568, 0.2175], ["Zn", 0.1631, 0.0932, 0.3396], ["O", 0.4643, 0.3912, 0.3532], ["O", 0.9937, 0.5803, 0.1862], ["O", 0.2455, 0.4913, 0.4369], ["O", 0.8468, 0.2656, 0.7386], ["O", 0.3052, 0.221, 0.0594], ["O", 0.4292, 0.596, 0.9537], ["O", 0.4486, 0.1254, 0.5021], ["O", 0.2565, 0.2363, 0.4374], ["O", 0.4884, 0.6196, 0.7231], ["Zn", 0.8235, 0.7297, 0.9456], ["Zn", 0.8991, 0.5263, 0.4195], ["O", 0.2849, 0.6345, 0.238], ["Zn", 0.9266, 0.8516, 0.6736], ["Zn", 0.3594, 0.7032, 0.8415], ["Zn", 0.8297, 0.2082, 0.0505], ["O", 0.4998, 0.8508, 0.3869], ["O", 0.2408, 0.4421, 0.659], ["Zn", 0.3174, 0.0336, 0.1111], ["Zn", 0.0257, 0.0208, 0.8591], ["O", 0.1676, 0.0072, 0.775], ["O", 0.4423, 0.4135, 0.1161], ["O", 0.3341, 0.9284, 0.6171], ["O", 0.1724, 0.0147, 0.0231], ["O", 0.9215, 0.7439, 0.8012], ["O", 0.2137, 0.7004, 0.766], ["O", 0.3952, 0.8731, 0.1236], ["O", 0.1641, 0.4699, 0.9555], ["O", 0.6956, 0.1959, 0.9523], ["Lu", 0.6145, 0.7552, 0.769], ["Lu", 0.8563, 0.492, 0.102], ["O", 0.7892, 0.4494, 0.2977], ["O", 0.0364, 0.6392, 0.4382], ["Zn", 0.0386, 0.7275, 0.1282], ["O", 0.7446, 0.6382, 0.1379], ["Lu", 0.0765, 0.6344, 0.8872], ["O", 0.6522, 0.9455, 0.8339], ["Lu", 0.6402, 0.3267, 0.2984], ["Lu", 0.5104, 0.2476, 0.0317], ["Zn", 0.8278, 0.297, 0.5699], ["Lu", 0.3451, 0.2878, 0.2414], ["O", 0.078, 0.8001, 0.5954], ["O", 0.4825, 0.3899, 0.6118], ["O", 0.8752, 0.968, 0.2659], ["O", 0.8971, 0.1759, 0.4661], ["Lu", 0.8589, 0.5653, 0.7389], ["Zn", 0.494, 0.2598, 0.7248], ["O", 0.0196, 0.3954, 0.3898], ["Zn", 0.4226, 0.8113, 0.5376], ["Lu", 0.4103, 0.5766, 0.3722], ["Zn", 0.2517, 0.7898, 0.1613]]}, "run_times": ["r²SCAN and HSE06 on the channel's crystal in our DFT code (8 atoms): 26 s on 16 vCPUs (Intel Xeon).", "melt, quench and vibrations of the glass with PET-MAD, 6 runs (117 atoms): 1,003 to 3,613 s each on 4 vCPUs (AMD EPYC, Intel Xeon).", "r²SCAN relaxation of the glass in our DFT code, 6 runs (117 atoms): 285 to 1,067 s each on 16 vCPUs (AMD EPYC, Intel Xeon).", "levels of the glass in our DFT code, once with HSE06 and twice with dielectric-dependent PBE0, 6 runs (117 atoms): 685 to 1,386 s each on 16 vCPUs (AMD EPYC, Intel Xeon).", "melt and quench of the insulator on the channel with PET-MAD, 10 runs (230 atoms): 539 to 2,230 s each on 16 vCPUs (AMD EPYC, Intel Xeon).", "r²SCAN relaxation of the stack in our DFT code, 10 runs (230 atoms): 140 to 418 s each on 16 vCPUs (AMD EPYC, Intel Xeon)."]}